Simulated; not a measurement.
{"formula": "LaMg3Al2", "space_group": "Immm", "property": "electric field gradients and quadrupole couplings", "method": {"name": "r²SCAN", "program": "dft", "known_error": "In our tests on 74 crystals, 83 quadrupole couplings of various elements lay typically 10% from the measured ones, and within 25% four times in five, though small ones can be far off."}, "notes": ["The gradients are for atoms at rest. Vzz is the tensor's principal value of largest size. A coupling is the size of eQVzz/h, for the isotope's tabulated quadrupole moment Q (Stone, IAEA, INDC(NDS)-0833, 2021). A site's number counts its element's sites in the structure's order."], "caution": "Some of these results are doubtful; see the notes after them.", "structure": {"cell": {"a": 4.689, "b": 8.497, "c": 14.692}, "sites": [["La", "4i", 0, 0, 0.1329], ["Mg", "4g", 0, 0.3329, 0], ["Mg", "8l", 0, 0.1937, 0.3339], ["Al", "4h", 0, 0.3512, 0.5], ["Al", "4j", 0.5, 0, 0.3045]], "relaxed_in": "r²SCAN", "starting_structure": "a calculated one from the Alexandria database"}, "values": {"sites": {"La": {"Vzz_1e21_V_per_m2": 12.3, "asymmetry": 0.07, "isotope": "139La", "quadrupole_coupling_size_MHz": 61.2, "highest_NQR_line_MHz": 13.1}, "Mg1": {"Vzz_1e21_V_per_m2": -0.93, "asymmetry": 0.27, "isotope": "25Mg", "quadrupole_coupling_size_MHz": 4.48, "highest_NQR_line_MHz": 1.32}, "Mg2": {"Vzz_1e21_V_per_m2": 1.49, "asymmetry": 0.97, "isotope": "25Mg", "quadrupole_coupling_size_MHz": 7.16, "highest_NQR_line_MHz": 1.9}, "Al1": {"Vzz_1e21_V_per_m2": -0.37, "asymmetry": 0.96, "Vzz_axis": "along a", "isotope": "27Al", "quadrupole_coupling_size_MHz": 1.31, "highest_NQR_line_MHz": 0.348}, "Al2": {"Vzz_1e21_V_per_m2": -1.71, "asymmetry": 0.67, "Vzz_axis": "along a", "isotope": "27Al", "quadrupole_coupling_size_MHz": 6.07, "highest_NQR_line_MHz": 1.7}}}, "ground_state": {"method": "r²SCAN", "program": "dft", "energy_above_hull_meV_per_atom": 88, "magnetic_order": "none"}, "notes_on_the_results": {"notes": ["At Al1, a coarser mesh of k-points changes the gradient by 8%.", "By Löwdin's projections, Al1's p orbital along the axis of Vzz holds 1.05 electrons, and the two across it 1.02 each on average; Al2's p orbital along the axis of Vzz holds 1.17 electrons, and the two across it 1.11 each on average. These counts move charge from anions to cations, so they compare only between sites with like neighbours, and to about 0.03 electron. In our tests an imbalance of under 0.2 electron followed the gradient poorly.", "At La, Mg1 and Mg2, a coarser mesh of k-points may change the gradient by up to a quarter, or by 0.04 × 10²¹ V/m² where it is small.", "Where the asymmetry is near 1, Vzz's sign and axis say little."]}, "run_times": {"this_property": ["r²SCAN single point with electric field gradients (12 atoms, 768 k-points): 14 s on 16 vCPUs (AMD EPYC).", "r²SCAN single point with electric field gradients (12 atoms, 288 k-points): 22 s on 4 vCPUs (AMD EPYC).", "r²SCAN single point (12 atoms, 288 k-points): 36 s on 4 vCPUs (AMD EPYC).", "Together these used 7.6 vCPU-minutes."]}}